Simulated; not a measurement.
{"formula": "FeZnSb6", "space_group": "C2/m", "property": "orbital make-up of the electronic states", "method": {"name": "r²SCAN+rVV10, with Löwdin's projections of the states", "program": "our DFT code", "known_error": "In our tests on 61 crystals, our DFT code and VASP agreed within 0.05 eV on a centre and 1 point on a share nine times in ten, but another choice of orbitals often changes a share by 10 to 60% of itself, and typically moves a centre by 0.1 eV, or by 0.3 for an early metal's d and 0.7 for a metal's p."}, "notes": ["Our DFT code projects the states on free atoms' orbitals, made orthogonal by Löwdin's method, and our own script averages over energy, so counts and shares are approximate.", "A shell's centre is the mean energy of the middle 80% of its filled states, over all its element's atoms, and its marks are the means around their 10% and 90% points. Its count includes its share of the bonds, so a formally empty shell has one too.", "In our tests against measurement (in arXiv:1505.05245 and arXiv:2007.11150), r²SCAN put the d states of Zn and Cd 1.6 to 3.2 eV too high.", "Energies are from the Fermi level, and states are counted down to −12 eV, or −17 for Zn 3d, Sb 5s and Sb 5p. A shell may have gaps between its marks, so its centre is a mean and needn't be a level. Weight in a distant band can pull a mark far out, and the centre too.", "Densities of states are of both spins, and are converged to about 5%, except beside narrow peaks and in dips. Those at the Fermi level are averaged over about 0.1 eV, so beside a steep edge they take in its tail.", "The rest of the states lies in shells that aren't named, such as most elements' outer s, or in no orbital, as between the atoms. Most metals' empty p shells aren't projected on, so their neighbours' counts and shares take in part of that weight.", "These states are calculated without spin–orbit coupling, which would split Sb 5p.", "The remaining notes are on the crystal's structure and ground state.", "r²SCAN puts the magnetic metals Cr, Fe and Co too low in energy beside many of their compounds, so one that has been made can seem unstable, most of all where that element is among its competing phases.", "r²SCAN+rVV10 can give a metal moments that are too large, or that the real one lacks, and can choose the wrong order."], "values": {"filled_shells": {"Fe 3d": {"electrons_per_atom": 7.0, "centre_eV": -1.84, "lower_mark_eV": -3.6, "upper_mark_eV": -0.5}, "Zn 3d": {"electrons_per_atom": 9.9, "centre_eV": -7.64, "lower_mark_eV": -8.1, "upper_mark_eV": -7.4}, "Sb 5s": {"electrons_per_atom": 1.8, "centre_eV": -9.36, "lower_mark_eV": -11.8, "upper_mark_eV": -4.5}, "Sb 5p": {"electrons_per_atom": 3.4, "centre_eV": -3.17, "lower_mark_eV": -7.5, "upper_mark_eV": -0.9}}, "states_at_the_fermi_level_per_eV_per_atom": 0.48, "mean_states_per_eV_per_atom_in_ranges_from_the_fermi_level": {"−1.5 to 0 eV": 0.59, "−0.3 to 0 eV": 0.47, "0 to 0.3 eV": 0.43, "0 to 1.5 eV": 0.41}, "shares_at_the_fermi_level_percent": {"Sb 5p": 57, "Fe 3d": 31, "Sb 5s": 6, "Zn 3d": 1, "the rest": 5}, "states_at_the_fermi_level_per_eV_per_atom_of_its_element": {"Fe 3d": 1.21, "Zn 3d": 0.037, "Sb 5s": 0.038, "Sb 5p": 0.37}}, "structure": {"cell": {"a": 13.199, "b": 9.239, "c": 9.384, "beta": 134.4}, "sites": [["Fe", "4e", 0.25, 0.25, 0], ["Zn", "4f", 0.25, 0.25, 0.5], ["Sb", "4i", 0.1413, 0, 0.2915], ["Sb", "4i", 0.1748, 0, 0.0191], ["Sb", "8j", 0.0147, 0.3437, 0.858], ["Sb", "8j", 0.1525, 0.1593, 0.6677]], "relaxed_in": "r²SCAN+rVV10", "starting_structure": "a calculated one from the Alexandria database"}, "ground_state": {"method": "r²SCAN+rVV10", "program": "our DFT code", "energy_above_hull_meV_per_atom": 108, "magnetic_order": "antiferromagnetic"}, "notes_on_the_results": {"notes": ["Within 1.5 eV of the Fermi level the density of states, per eV and atom and averaged over about 0.1 eV, is highest (0.96) at the lower end of that range. Within 1.5 eV of the Fermi level it is lowest (0.33) at +0.35 eV."]}, "run_times": {"this_property": ["Our DFT code, r²SCAN+rVV10 single point with density of states, 2 runs (32 atoms, 7×7×7 k-mesh for the density of states, spin-polarised): 9.6 min (4×4×4 k-mesh) and 27 min (6×6×6 k-mesh) on 16 vCPUs (Intel Xeon)."]}}